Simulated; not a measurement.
{"material": "amorphous P₀.₇Al₀.₃O₂.₂ on GaSb", "family": "amorphous insulators on silicon, germanium and other cubic channels", "design": {"channel": "GaSb", "host": "P", "guest": "Al", "share": 0.3, "nitrogen": 0}, "what": "band alignment of amorphous P₀.₇Al₀.₃O₂.₂ and GaSb(001), as the mean of 10 stacks", "method": "A stack is periodic, with two abrupt interfaces on GaSb(001), and has no native oxide, interlayer, hydrogen or fixed charge. Both of the channel's faces end in Ga. The insulator has just enough extra anions to take the electrons of the faces' cut bonds. The insulator was melted and quenched between the faces by the learned potential PET-MAD, with every mass set to 25 u, under restraints that keep the channel whole, its back bonds free of anions, the anions apart and the film unpolarised. Then r²SCAN relaxed it for up to about eight steps at one k-point, with the channel's inner planes held, and lined up the two sides by the potentials at their atoms. The insulator's edges are medians over 6 cells of the glass alone, which PET-MAD quenched and r²SCAN relaxed. They are from PBE0 with 1/ε∞ of exact exchange, in one snapshot of PET-MAD's zero-point and 300 K vibrations. The channel's edges are HSE06's at r²SCAN's lattice, with the valence edge raised as spin–orbit coupling raises r²SCAN's. The code is our DFT code, but for the channel's lattice and spin–orbit shift and the glass's ε∞, which are VASP's. The optical permittivity is from r²SCAN in VASP.", "check_against_measurements": {"summary": "This method failed its check, against internal photoemission from one group on 12 channels and photoemission from seven groups on silicon. Between channels, a change in the insulator's conduction edge over the channel's valence edge was 0.68 eV off (root mean square), where 0.5 was allowed and predicting no change gives 0.70. A change of insulator was 0.69 eV off for electrons, against 0.64, and 0.87 for holes, against 0.92. Without silica, both were about twice as far off as predicting no change. Against internal photoemission, the conduction edges of insulators other than silica lay 0.5 eV too low on silicon, on average, and 0.5 eV too high on germanium. Barriers for holes were 0.7 eV too high on average, and Al₂O₃'s and HfO₂'s on silicon 0.9 to 2.3 eV too high. Nine of the alloy channels weren't compared, SiGe among them. The channel's gap, which the barrier for electrons subtracts, is unchecked, as are the density, the permittivity and the bonds.", "properties": {}}, "caveats": ["The potential feels no long-range field, and it sets where the ions near the interface end up, and so the interface's dipole. Melting eight pairs again in r²SCAN moved their mean barriers by up to 0.7 eV, and the standard errors leave that out.", "A stack has a gap if r²SCAN gives it over 0.3 eV at its one k-point. The others are averaged in, and the mean is unsound if they are the majority.", "By our own rule, a cell is partly crystallised if its cations' strongest Bragg peak is over half a perfect crystal's. Glassy ones have 0.15 to 0.4 of it, and some lie between.", "The hybrid's gaps of these glasses can miss those of real films by about 2 eV either way. Silica's is 9.9 eV against a measured 8.9 (Afanas'ev and Stesmans, 2000)."], "percent_of_stacks_with_a_gap": 50.0, "channel_gap_ev": 0.516, "values": {"electron_barrier_ev": 4.07, "hole_barrier_ev": 4.557, "insulator_gap_ev": 9.143, "density_g_cm3": 2.059, "optical_permittivity": 2.005}, "standard_errors_of_sampling": {"electron_barrier_ev": 0.32, "hole_barrier_ev": 0.317, "insulator_gap_ev": 0.234, "density_g_cm3": 0.038, "optical_permittivity": 0.028}, "standard_deviation_between_stacks_ev": 0.929, "with_the_glass_edges_from": {"r2scan": {"electron_barrier_ev": 2.899, "hole_barrier_ev": 1.857}, "hse06": {"electron_barrier_ev": 3.156, "hole_barrier_ev": 2.725}, "dielectric_dependent_pbe0_at_rest": {"electron_barrier_ev": 4.39, "hole_barrier_ev": 4.809}}, "partly_crystallised_but_counted_with_the_rest": {"stacks": "0 of 10", "cells_of_the_glass": "0 of 6"}, "definitions": "The barrier for holes is the channel's valence edge less the insulator's, and that for electrons is the insulator's conduction edge less the channel's. By our own rule, the glass's valence edge passes over one filled level for every 20 anions, which in oxides usually puts it 0.2 to 0.7 eV under the highest, and with nitrogen can put it further. Its conduction edge passes over up to as many empty levels that are spread over fewer than ten atoms.", "run_times": ["r²SCAN and HSE06 on the channel's crystal in our DFT code (8 atoms): 64 s on 16 vCPUs (AMD EPYC).", "melt, quench and vibrations of the glass with PET-MAD, 6 runs (115 atoms): 2,138 to 3,183 s each on 4 vCPUs (AMD EPYC).", "r²SCAN relaxation of the glass in our DFT code, 6 runs (115 atoms): 130 to 1,609 s each on 16 vCPUs (AMD EPYC, Intel Xeon).", "levels of the glass in our DFT code, once with HSE06 and twice with dielectric-dependent PBE0, 6 runs (115 atoms): 221 to 770 s each on 16 vCPUs (AMD EPYC, Intel Xeon).", "melt and quench of the insulator on the channel with PET-MAD, 10 runs (273 atoms): 757 to 1,792 s each on 16 vCPUs (AMD EPYC, Intel Xeon).", "r²SCAN relaxation of the stack in our DFT code, 10 runs (273 atoms): 435 to 1,713 s each on 16 vCPUs (AMD EPYC, Intel Xeon)."]}